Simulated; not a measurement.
{"formula": "NaBaPdH3", "space_group": "P6_3/mmc", "property": "band gap", "method": {"name": "HSE06, without phonons or spin–orbit coupling, but for the values that name the coupling", "program": "dft", "known_error": "In our tests on nine compounds of Pd, Pt or Ir without moments, none an oxide, fluoride or chloride, HSE06 missed the measured gap by 0.3 eV on average, either way."}, "notes": ["HSE06's band edges were sought on its k-mesh, at points where the ground state's bands lie at or near their edges, and where its own levels pointed to a narrower gap. So a place that symmetry doesn't fix is usually taken from those bands, and is only rough.", "Coordinates of k are in the reciprocal axes of the conventional cell."], "structure": {"cell": {"a": 6.066, "c": 6.055}, "sites": [["Na", "2a", 0, 0, 0], ["Ba", "2c", "1/3", "2/3", 0.25], ["Pd", "2d", "1/3", "2/3", 0.75], ["H", "6h", 0.8312, 0.6624, 0.25]], "relaxed_in": "r²SCAN", "starting_structure": "a measured one from the Crystallography Open Database"}, "values": {"band_gap_eV": 2.34, "gap_type": "indirect", "valence_top_at": "M", "conduction_bottom_at": "near k = (0.49, 0, 0.44)", "least_direct_gap_eV": 2.76, "least_direct_gap_at": "near k = (0.49, 0, 0.39)", "band_gap_with_spin_orbit_eV": 2.34}, "ground_state": {"method": "r²SCAN", "program": "dft", "energy_above_hull_meV_per_atom": 0, "band_gap_eV": 1.84, "magnetic_order": "none"}, "notes_on_the_results": {"notes": ["Spin–orbit coupling doesn't change the gap in r²SCAN on this structure, and so is taken not to change HSE06's."]}, "run_times": {"this_property": ["HSE06 single point with band energies (12 atoms, 4×4×4 k-mesh, bands at 6 k-points): 25 s on 16 vCPUs (AMD EPYC).", "r²SCAN+SOC single point with band energies (12 atoms, 4×4×4 k-mesh, with a search for the band edges over many further k-points): 6 s on 16 vCPUs (Intel Xeon).", "Together these used 8.3 vCPU-minutes.", "Of these, the runs added for a study of the band edges with spin–orbit coupling (methods run: r²SCAN+SOC) used 96 vCPU-seconds.", "A calculation may also rest on runs that weren't added for it."]}}